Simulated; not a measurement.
{"film": "amorphous In–Ga–Zn oxide (In:Ga:Zn = 5:1:3)", "defect": "an oxygen vacancy", "method": "Plane-wave PAW DFT in VASP 6.6.1, with the potentials In_d, Ga_d_GW, Zn, O and H, at 450 eV, in a periodic amorphous cell of about 72 metal atoms, made self-consistent at the one k-point (¼, ¼, ¼). Each run begins with a rough one in PBEsol, which in a charged cell gives a BRMIX warning, as it starts from neutral atoms. Every run is a single point at a structure that r²SCAN relaxed in our DFT code, in a cell that a learned potential had quenched. A defect's structure is a minimum from a search about one site. It needn't be the lowest there, nor its charge the stable one. The cell has one defect for about 100 O, and a uniform background cancels any charge. Its O are matched to the perfect film's by the least movement, which also names any vacant site, and a distance from the defect is from the nearest of that site and its H. r²SCAN and LAK are meta-GGAs, and HSE06 is a screened hybrid. A shift is a core electron's binding energy, as XPS sees it, less its element's mean in the perfect cell. An initial-state shift has no hole, and is that of the depth of r²SCAN's 1s level, for the metals too. A shift with the hole comes from the cost in total energy of taking an electron from one atom's O 1s, In 3d, Ga 2p or Zn 2p shell and out of the cell, while the valence electrons relax, without spin, and the atoms and the other core electrons are held. That cost less the 1s level's depth is set against its mean over eight O, or two atoms of that metal, drawn at random from the perfect cell, and the difference is added to the initial-state shift. A defect's cell is aligned with the perfect one on the levels of the half of the atoms that lie furthest from the defect. The atoms described are any hydroxyl's O, the nearest metal to any H on metal and, where electrons are trapped, the nearby metal or pair of metals whose spheres gain most s electrons in r²SCAN. Beside an H, those must also match the metals that hold the electrons in our DFT code. If that leaves no O or no metal, the most changed one is added, which is that within 4 Å whose 1s level the defect moves most, up or down. In, Ga and Zn count as bonded to O within 2.65, 2.35 and 2.5 Å, and to H within 2.45, 2.2 and 2.25, and H to O within 1.3.", "film's_making": "The film is modelled by 6 cubic, periodic and stoichiometric cells of 168 atoms, with no surface and no hydrogen of their own. A learned potential cooled each from a melt, at 10 K/ps from 1,900 to 700 K, at no pressure. 2 more of this film's cells were dropped for beginning to crystallise. r²SCAN relaxed the cells to zero pressure, though a cube keeps a shear stress of about 1 GPa, and aged them: it put a vacancy (neutral, and +2) or a proton at each O, or a hydride beside each metal atom, relaxed, undid that and relaxed again, and kept any form that was over 0.04 eV lower with no O–O or metal–metal bond. A wider search can still find lower ones. A sputtered or ALD film isn't made so, and its structure may differ.", "known_errors": "An initial-state shift can have the wrong sign beside a defect: in our first 450 or so defects, r²SCAN's hole added 0.4 to 1.0 eV at a hydroxyl, and took 0.3 to 1.0 eV from a metal with trapped electrons, 0.2 ± 0.1 from a hydride's metal and 0.1 ± 0.2 from an O beside a vacancy. Beside a charged defect that was alone, with no free carriers, the shifts would be roughly 0.2 eV higher for each positive charge and lower for each negative one, which can be 100% of them, and that isn't added. The few drawn atoms leave the zero of the shifts with a hole unsure by about 0.04 eV, or 8% of a shift of 0.5 eV. In five defects' cells, a cutoff of 600 eV or four k-points moved r²SCAN's shifts by at most 0.01 eV, or 2% of their mean size. Between gases, such shifts were within about 5% of those of PySCF with all electrons, though each metal had only two or three gases. No larger cell was tried, and no second code has repeated a film.", "lab_check": "Against hydroxyls' measured O 1s shifts in eight crystalline hydroxides and oxyhydroxides, r²SCAN's were 14% (0.16 eV) off on average, mostly too small, which passes our bar of 25%. LAK's and HSE06's were 12% off. In amorphous InGaZnO₄, ZnGa₂O₄ and ZnAl₂O₄, seven separations of O 1s from a metal's line, less the same in that metal's own oxide, were 92% (0.23 eV) off in r²SCAN, which misses that bar, though the sources themselves scatter by 0.1 to 0.3 eV. The shifts of metal–metal bonds in GaSe and InSe had the right sign and were 33% too small, but are too few for a test. No shift at a vacancy or a hydride was checked.", "series": "XPS shifts: oxygen vacancies in amorphous In–Ga–Zn oxide (In:Ga:Zn = 5:1:3)", "cell": {"name": "cell 4, site 110", "atoms_with_no_defect": "In40 Ga8 Zn24 O96", "side_Å": 13.02, "film's_density_g/cm³": 6.31}, "charge": "0", "metals_about_the_vacant_site_in_the_perfect_film": "In3Zn", "atoms_within_4_Å_of_the_defect_or_described_below,_by_their_numbers_in_this_cell,_xyz_in_Å": "the vacant site: 0.00 0.00 0.00; In 8: -0.77 0.38 -1.44; In 37: -1.01 -0.81 1.21; In 3: 1.59 -1.77 -1.18; Zn 48: 0.32 2.06 1.74; O 93: 0.84 -0.48 -2.63; O 157: 0.25 0.49 2.82; O 72: 2.10 -2.18 0.79; O 159: -0.01 -3.08 -0.63; O 79: -0.08 2.65 -1.76; O 166: -2.54 1.44 -1.47; O 150: -0.06 -2.37 2.26; O 108: 1.55 2.84 0.56; O 89: -2.61 -2.04 0.44; O 135: -1.62 2.59 1.47; O 116: -1.80 -1.36 -2.54; In 14: 1.47 -1.21 3.03; O 109: -2.77 -0.09 2.30; O 88: 3.45 -0.72 -1.37; In 15: -1.82 3.29 -0.60; In 28: -2.05 -3.08 -1.29", "atoms": [{"line": "O 1s of atom 89", "is": "the most changed O within 4 Å", "neighbours_(and_how_many_O_each_metal_has)": "Ga at 1.83 Å (5 O), In at 2.10 Å (5 O), In at 2.16 Å (4 O)", "from_the_defect_Å": 3.34, "in_the_perfect_film": "Ga at 1.84 Å (5 O), In at 2.10 Å (5 O), In at 2.11 Å (5 O)", "moved_from_there_Å": 0.05, "initial-state_shift_in_r²SCAN_eV": -0.33, "of_which_the_change_from_the_perfect_film_eV": -0.22, "shift_with_the_hole_eV": {"r²SCAN": -0.28, "LAK": -0.26, "HSE06": -0.29}}, {"line": "In 3d of atom 37", "is": "a metal with a share of the trapped electrons", "neighbours": "O at 2.11, 2.16, 2.20 and 2.42 Å; nearest metal In at 2.92 Å", "from_the_defect_Å": 1.77, "in_the_perfect_film": "O at 2.06, 2.10, 2.10, 2.14 and 2.35 Å; nearest metal Ga at 2.96 Å", "moved_from_there_Å": 0.37, "s_electrons_gained_in_r²SCAN": 0.1, "initial-state_shift_in_r²SCAN_eV": 0.35, "of_which_the_change_from_the_perfect_film_eV": 0.24, "shift_with_the_hole_eV": {"r²SCAN": -0.17, "LAK": -0.19, "HSE06": -0.2}}, {"line": "In 3d of atom 8", "is": "a metal with a share of the trapped electrons", "neighbours": "O at 2.06, 2.17, 2.30 and 2.39 Å; nearest metal In at 2.92 Å", "from_the_defect_Å": 1.68, "in_the_perfect_film": "O at 2.03, 2.10, 2.12, 2.24 and 2.25 Å; nearest metal Zn at 3.11 Å", "moved_from_there_Å": 0.46, "s_electrons_gained_in_r²SCAN": 0.09, "initial-state_shift_in_r²SCAN_eV": 0.54, "of_which_the_change_from_the_perfect_film_eV": 0.29, "shift_with_the_hole_eV": {"r²SCAN": 0.03, "LAK": 0.0, "HSE06": 0.01}}], "other_atoms_within_4_Å": {"columns": "the atom (and its neighbours), its distance from the defect in Å, its initial-state shift in r²SCAN, and the change in that from the perfect film, in eV", "rows": ["In 3 (5 O, was 6 O) 2.66 -0.19 0.21", "Zn 48 (4 O) 2.71 0.18 0.24", "O 93 (In3Zn) 2.80 0.23 0.11", "O 157 (In2Zn2) 2.88 0.22 0.00", "O 72 (In3Ga) 3.13 -0.14 0.09", "O 159 (In3Ga) 3.14 0.01 0.04", "O 79 (In3Zn) 3.18 0.25 -0.17", "O 166 (In3) 3.27 -0.54 -0.18", "O 150 (In2Ga) 3.27 -0.44 -0.11", "O 108 (In2Zn2) 3.28 -0.08 0.05", "O 135 (In3Zn) 3.39 0.28 0.03", "O 116 (In2Zn2) 3.40 0.22 -0.10", "In 14 (5 O) 3.57 0.20 -0.01", "O 109 (In2GaZn) 3.60 0.27 -0.13", "O 88 (In4) 3.78 -0.51 0.10", "In 15 (6 O) 3.81 0.17 -0.01", "In 28 (5 O) 3.92 0.38 -0.03"]}, "initial-state_shifts_in_r²SCAN_of_the_cell's_95_O": {"mean_change_from_the_perfect_film_of_the_13_within_4_Å_eV": -0.04, "greatest_eV": {"here": 0.95, "at_the_same_sites_in_the_perfect_film": 0.92}, "number_over_+0.8_eV": {"here": 1, "at_the_same_sites_in_the_perfect_film": 1}}, "mean_seconds_for_one_hole_on_16_vCPUs,_with_the_last_two_starting_from_r²SCAN's_orbitals": {"the start in PBEsol": 210, "r²SCAN": 352, "LAK": 481, "HSE06": 2261}, "run_times": ["r²SCAN ground state, with core levels and field gradients, in VASP, 2 runs (167 to 168 atoms): 564 to 646 s each on 16 vCPUs (AMD EPYC).", "single points with a core hole in r²SCAN, then LAK, then HSE06, in VASP, 3 runs (167 atoms): 3,149 to 3,582 s each on 16 vCPUs (Intel Xeon).", "LAK ground state, with core levels and field gradients, in VASP (167 atoms): 1,094 s on 16 vCPUs (AMD EPYC).", "HSE06 ground state, with core levels and field gradients, in VASP (167 atoms): 1,701 s on 16 vCPUs (AMD EPYC)."]}